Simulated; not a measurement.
{"formula": "Tl3Cd2VF9", "space_group": "P-3m1", "property": "refractive index and optical absorption", "method": {"name": "r²SCAN+U by independent particles, moved to HSE06's gap, without excitons, local fields, phonons or spin–orbit coupling", "program": "dft", "known_error": "We have no test on magnets, and in our tests on 54 other crystals with direct gaps over 1.2 eV, it missed the refractive index measured below the gap by 3% on average."}, "notes": ["Spin–orbit coupling, which is left out, may change the gap and this spectrum.", "HSE06 can hold up moments and open a false gap in a compound that is really a metal, as many with one d electron or a mixed valence are.", "The onsets share the error of HSE06's gap. In our tests on 44 magnetic insulators of 3d metals, HSE06 missed the measured gap, mostly an edge of absorption, by 0.7 eV on average, and was usually too wide.", "The remaining notes are on the crystal's structure and ground state.", "The ground state's two gaps alone don't show whether spin–orbit coupling has inverted the bands.", "In our tests on five chlorides and bromides, the gap in r²SCAN with a U was up to 1.5 eV too narrow. We have tested no fluoride, whose gap may be several eV too narrow.", "With spin–orbit coupling a gap in r²SCAN+U is usually too narrow, unless the bands are inverted, so it needn't be nearer the real one than the gap without.", "r²SCAN+U can choose the wrong magnetic order, or give one to a crystal that really has none."], "caution": "Some of these results are doubtful; see the notes after them.", "values": {"refractive_index_at_long_wavelengths": 1.78, "electronic_permittivity": 3.17, "refractive_index_at_589_nm": 1.81, "birefringence_at_long_wavelengths": 0.008, "birefringence_at_589_nm": 0.001, "abbe_number": null, "onset_of_direct_absorption_at_1_per_μm_eV": 2.91, "onset_above_band_gap_eV": 1.46, "onset_of_direct_absorption_at_10_per_μm_eV": 5.53, "direct_absorption_at_589_nm_per_μm": 0.52, "efficiency_of_an_ideal_solar_cell_0.5_μm_thick_by_direct_absorption_percent": 10.8}, "structure": {"cell": {"a": 6.128, "c": 7.504}, "sites": [["Tl", "1a", 0, 0, 0], ["Tl", "2d", "1/3", "2/3", 0.3334], ["Cd", "2d", "1/3", "2/3", 0.8245], ["V", "1b", 0, 0, 0.5], ["F", "3e", 0.5, 0, 0], ["F", "6i", 0.1611, 0.8389, 0.6584]], "relaxed_in": "r²SCAN+U (U = 1 eV on V)", "starting_structure": "a calculated one from the Alexandria database"}, "ground_state": {"method": "r²SCAN+U", "program": "dft", "energy_above_hull_meV_per_atom": 23, "magnetic_order": "ferromagnetic", "kind_of_order_is_decided_in_this_method": false}, "notes_on_the_results": {"notes": ["Every transition is moved up by 0.87 eV, which makes the least direct gap 1.46 eV, as in HSE06. That is also its band gap, to within 0.02 eV.", "The transition across r²SCAN+U's least direct gap, at L, is forbidden or nearly so: its Kane energy 2|p|²/m is under 0.01 eV. No transition at that point up to 3.0 eV higher has a mean Kane energy of 1 eV.", "Direct absorption that is under 1 per μm, but can still matter in a thick piece, begins at the least direct gap of 1.46 eV.", "Some polarisation reaches 1 per μm at 2.49 eV, and each has done so by 2.90 eV. But they don't all reach it at once until 5.36 eV. By axis, it is first reached at 2.90 eV across c and 2.49 eV along c.", "Up to 8 eV, the mean ε₂, smoothed by 0.1 eV, has peaks of 0.12 at 3.0 eV and 3.8 at 7.0 eV.", "Light of 589 nm lies above the direct gap, so the index there is the real part of a complex one, which we haven't tested and which can change fast with the wavelength. The mean index rises by 0.0101 from 656 to 486 nm, for an Abbe number of 80.5, which doesn't count, since the crystal absorbs at or near those wavelengths.", "Sunlight (AM1.5G) offers 30.7 mA/cm² above the band gap of 1.45 eV, of which a film 500 nm thick on a mirror, with no reflection at its front, absorbs 10.4. With only the radiative loss of a perfect absorber with that gap, a film's efficiency would be 10.8%. That is as uncertain as the absorption near the edge.", "The shift exceeds the gap that it corrects, so the strength of the absorption near the edge is uncertain. Where that absorption is strong, the index is uncertain too, even at long wavelengths. In a magnet one shift for all transitions is crude, and those within an ion's own shell, which colour many such crystals, are missing. With Tl, spin–orbit coupling could lower the edge by anything from almost nothing to about 1.2 eV, and no value from this spectrum is corrected for that. If p, d or f levels of Tl form a band edge, spin–orbit coupling mixes them, which can brighten a weak or forbidden transition, though not one that parity forbids, and can shrink the spread between polarisations.", "The remaining notes are on the crystal's structure and ground state.", "The magnetic order is undecided, since the lowest states are too close to rank with confidence."]}, "run_times": {"this_property": ["HSE06 single point with band energies (15 atoms, 36 k-points, bands at 3 k-points, spin-polarised): 43 s on 16 vCPUs (AMD EPYC).", "r²SCAN+U single point with independent-particle optics (15 atoms, 144 k-points, 135 bands, k·p interpolation between the k-points, spin-polarised): 3.1 min on 4 vCPUs (Intel Xeon).", "r²SCAN+U single point with independent-particle optics (15 atoms, 144 k-points, 1 k-point for the optics, 26 empty bands, spin-polarised): 2.1 min on 4 vCPUs (Intel Xeon).", "Together these used 32 vCPU-minutes."]}}